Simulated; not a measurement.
{"formula": "ZrMnP", "space_group": "Pnma", "property": "magnetic moments under pressure", "method": {"name": "r²SCAN, from cells of slightly less and more volume with the shape and atoms relaxed, at 0 K", "program": "dft", "known_error": "In our tests of r²SCAN on three strongly magnetic metals, the net moment's fall with pressure was within 12% of the measured one in two of them, but three times too small in YFe₂, and in 29 crystals whose d ln m/d ln V was 1 or more, another meta-GGA found no magnetic order in half, and typically differed by a factor of two in the rest."}, "notes": ["r²SCAN can give V, Cr or Mn moments that are too large, or that the real metal lacks, and may then make it far too soft. In one test, on ten metals in which a third or more of the atoms were of those elements and had at least 1 μB, three bulk moduli were 24 to 43% below the measured ones, and the rest within 18%.", "The remaining notes are on the crystal's structure and ground state.", "r²SCAN can give a metal moments that are too large, or that the real one lacks, and can choose the wrong order."], "caution": "The crystal's structure or ground state is in some doubt; see the notes after the results.", "structure": {"cell": {"a": 6.451, "b": 3.631, "c": 7.586}, "sites": [["Zr", "4c", 0.033, 0.25, 0.1761], ["Mn", "4c", 0.1346, 0.25, 0.5598], ["P", "4c", 0.2652, 0.25, 0.8721]], "relaxed_in": "r²SCAN", "starting_structure": "a calculated one from the Materials Project"}, "values": {"log_moment_slope_with_log_volume": 1.89, "hydrostatic_bulk_modulus_GPa": 155}, "ground_state": {"method": "r²SCAN", "program": "dft", "energy_above_hull_meV_per_atom": 0, "magnetic_order": "ferromagnetic", "kind_of_order_is_decided_in_this_method": false}, "notes_on_the_results": {"notes": ["With 2% less and more volume (steps of 0.02 in ln V), and the shape and atoms relaxed, in the same magnetic order, the pressure changes by +3.30 and −2.91 GPa, which is a bulk modulus of 155 GPa. Each 1% of volume changes a by 0.31%, b by 0.28% and c by 0.41%.", "The integral of the spin density's size, which is 1.06 μB per atom, changes by −3.63% when squeezed and by +3.93% when stretched, so d ln m/d ln V is 1.89. The net moment changes by −0.023 and +0.033 μB per formula unit.", "The remaining notes are on the crystal's structure and ground state.", "Learned potentials relaxed some other structures of this formula and put them higher, and DFT didn't calculate them, so one may still be lower.", "The magnetic order is undecided, since the lowest states are too close to rank with confidence."]}, "run_times": {"this_property": ["r²SCAN relaxation in a fixed cell, 6 runs (12 atoms, 500 k-points, spin-polarised): from 14 s (2 steps) to 37 s (4 steps) on 16 vCPUs (AMD EPYC), summing to 2.4 min."]}}